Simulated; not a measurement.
{"film": "amorphous SiOₓ with x = 1.75", "guest": "Fe", "charge": "0", "method": "Plane-wave PAW DFT in our DFT code, at Γ, in fixed periodic cells with one added atom of the guest. Many starts were proposed by a learned potential, and r²SCAN found every structure here, with a cutoff of 330 eV, coarse grids and a held total spin. Energies are single points at those structures, with a free spin and the program's search for lower electronic states, in r²SCAN, r²SCAN+rVV10 and PBEsol at 570 eV, and in HSE06 and DD-PBE0 at 510 eV. (The cutoffs are smooth, and the program's warnings quote their upper ends, 10% higher.) Another method may prefer another site, spin or path than r²SCAN's. DD-PBE0 is PBE0 with 1/ε∞ of exact exchange, here 0.43. A full shell with a wide gap was tested for a magnetic state only in r²SCAN. There is no spin–orbit coupling, and no thermal or zero-point term. A cell's highest filled and lowest empty Kohn–Sham levels are given where they lie at the guest, shifted for its images, which can put them outside the gap.", "cells": "The film is modelled by 5 periodic cells, with no surface, which were chosen from 12 for a low energy and a wide gap. Each was built from chosen groups, with no dangling bond, by Wooten, Winer and Weaire's bond switching on our own rough springs, at a chosen 2.2 g/cm³, so its chemistry is assumed, and a deposited film has more defects. The learned potential PET-MAD-S 1.6 then relaxed each, with or without a brief anneal, and kept whichever of 30 or more local disturbances lowered it, and r²SCAN+rVV10 relaxed it to zero stress. This record uses 2 of them.", "check_against_measurements": "This film and charge haven't been checked. In the method's main check, which it missed, singly charged ions' barriers in SiO₂ and As₂Se₃ were about a quarter too low. Six looser comparisons were from 56% too low to 31% too high, and four disputed or doubtful measurements were missed by factors of 2 to 9.", "known_errors": "Cells' barriers scatter by a median 21% of their mean. A missed chain leaves a barrier too high, and a missed site too low. Searched twice as hard from another seed, 11 barriers under 2.8 eV moved by a mean of 7% (37% at worst). Higher ones are usually too high: 11 moved by a mean of 12% (39% at worst), mostly downwards. The RPA, at r²SCAN's structures, differed from 113 full shells' barriers by a mean of 4%, and VASP's r²SCAN from 14 barriers by 1%. In cells four times as large, 9 barriers at charge +1 moved by a mean of 1.4%, and 3 other saddles weren't found again. Real films have rarer and deeper traps, and other defects, than a few small cells do.", "film_alone": {"atoms_in_a_cell": {"Si": 40, "O": 70}, "density_g_per_cm3": 2.28, "r²SCAN_permittivity_at_Γ_as_a_median_of_three_cells": {"static": 4.16, "optical": 2.35}, "gap_at_Γ_eV": {"r²SCAN": 4.88, "r²SCAN+rVV10": 4.83, "PBEsol": 4.38, "HSE06": 5.78, "DD-PBE0": 8.06}}, "definitions": "A cell's barrier is the highest top on the lowest chain of hops found that takes the guest from its lowest site to a site at least 10 Å away, and counts from the lowest site. The search, in r²SCAN, pulled the guest from the low sites in many directions, ran elastic bands between some of them, converged the saddles that mattered, and relaxed to both sides of each. The other methods were run only at the first site and r²SCAN's one or two highest tops, so they can miss their own highest. It's that atom's own barrier, with no field and no other defect. The charge is the whole cell's, and the barrier has no correction for its images. The film's strain energy is that of its atoms as they stand, with the guest taken away, over the untouched film. Its lasting change compares the last site with the first, each emptied and relaxed. Two of the film's atoms count as bonded up to 0.33 Å over their covalent radii's sum, unless both are Si, Ge, B or P and they share two or more N, O or C neighbours. A bond is listed as broken or made only if their distance also changes by over 0.5 Å, and a metal's contacts with metals, Si or Ge aren't listed.", "this_charge's_mean_energy_over_the_stablest_at_mid-gap_eV": {"r²SCAN": 0.0, "HSE06": 0.3}, "mean_barrier_eV": {"r²SCAN": 1.78, "r²SCAN+rVV10": 1.76, "PBEsol": 1.76, "HSE06": 1.72, "DD-PBE0": 1.8}, "methods_spread_percent_of_r²SCAN's": 4, "methods_agree_on_the_cells'_order": false, "rates": {"about": "log₁₀ of the rate a second of such a move, from each method's mean barrier, with an assumed prefactor of 10¹³ a second, no field, and the film and the charge unchanged. An error of 0.2 eV is 1.5 powers of ten at 400 °C.", "100 °C": {"r²SCAN": -11.0, "r²SCAN+rVV10": -10.8, "PBEsol": -10.8, "HSE06": -10.2, "DD-PBE0": -11.3, "r²SCAN's_slowest_and_fastest_cells": [-12.2, -9.8]}, "400 °C": {"r²SCAN": -0.3, "r²SCAN+rVV10": -0.2, "PBEsol": -0.2, "HSE06": 0.1, "DD-PBE0": -0.5, "r²SCAN's_slowest_and_fastest_cells": [-1.0, 0.3]}}, "by_cell": {"cell 1": {"search": "97 pulls and 28 bands met 69 sites and 7 converged saddles, in 5,134 force calls, until nothing was left to try.", "barrier_eV": {"r²SCAN": 1.86, "r²SCAN+rVV10": 1.85, "PBEsol": 1.43, "HSE06": 2.17, "DD-PBE0": 2.63}, "r²SCAN": {"lowest_site": {"film's_bonds_changed": {"broken": {"Si–O": 1}}, "neighbours_Å": "O 1.82, O 2.11, Si 2.39, O 2.40", "cell's_moment_μB": 4.0, "guest's_Hirshfeld_moment_μB": 3.54, "highest_filled_level": {"over_the_film's_valence_edge_eV": 1.64, "share_on_the_guest": 0.9}, "lowest_empty_level": {"over_the_film's_valence_edge_eV": 3.33, "share_on_the_guest": 0.8}, "film's_strain_energy_eV": 6.4, "atoms_within_3.6_Å_of_the_guest_xyz": "O 1.26 -0.72 -1.10; O -1.21 1.19 -1.24; Si -0.11 -0.04 2.39; O 1.03 2.11 -0.52; O -1.34 -2.05 -0.86; Si 2.43 -1.51 -0.37; Si -0.36 2.60 -1.22; O 1.91 -2.25 0.97; Si -2.81 0.74 -1.15; Si -2.82 -1.46 -0.48; O -1.71 0.04 2.85; O 0.59 -1.36 3.10; O 0.67 1.16 3.23; O -3.04 -1.56 1.13"}, "highest_top": {"distance_from_the_lowest_site_Å": 1.0, "film's_bonds_changed_since_then": {"made": {"Si–O": 1}}, "neighbours_Å": "O 2.14, O 2.18, O 2.24, Si 2.52", "cell's_moment_μB": 2.0, "guest's_Hirshfeld_moment_μB": 2.62, "highest_filled_level": {"over_the_film's_valence_edge_eV": 2.74, "share_on_the_guest": 0.52}, "lowest_empty_level": {"over_the_film's_valence_edge_eV": 3.79, "share_on_the_guest": 0.3}, "film's_strain_energy_eV": 1.84, "atoms_within_3.6_Å_of_the_guest_xyz": "O 1.68 0.77 1.07; O -0.70 1.87 -0.89; O -1.38 -1.40 -1.07; Si 0.52 0.64 2.38; O 2.36 -0.97 -0.94; Si -2.64 -0.59 -0.39; Si 2.76 -0.33 0.50; Si -0.36 -2.72 -0.84; O -1.14 0.89 2.53; Si -2.36 1.62 -0.91; O -2.81 -0.80 1.23; Si 1.82 -2.38 -1.62; Si 0.09 3.33 -0.91; O 1.04 -0.63 3.28; O 1.61 3.11 -0.42; O 2.82 -1.55 1.53"}, "hops": [{"top_eV": 1.86, "neighbours_at_the_top_Å": "O 2.14, O 2.18, O 2.24, Si 2.52", "next_site_eV": 0.86, "neighbours_there_Å": "O 2.17, O 2.31", "guest_moves_Å": 2.6, "film's_largest_move_Å": 1.9, "lesser_sites_passed": 2}, {"top_eV": 1.28, "top_is": "the highest point of a pull or a band, as no saddle converged", "neighbours_at_the_top_Å": "O 2.30, Si 2.38, O 2.44, Si 2.44", "next_site_eV": 0.68, "neighbours_there_Å": "O 2.27, Si 2.61", "guest_moves_Å": 8.0, "film's_largest_move_Å": 0.1, "lesser_sites_passed": 4}], "film's_bonds_changed_at_the_end": {"made": {"Si–O": 1}}, "lasting_change_in_the_film_eV": 0.0}}, "cell 2": {"search": "188 pulls and 11 bands met 104 sites and 18 converged saddles, in 7,028 force calls, of which the last 4,147 gained little or nothing.", "barrier_eV": {"r²SCAN": 1.69, "r²SCAN+rVV10": 1.66, "PBEsol": 2.1, "HSE06": 1.27, "DD-PBE0": 0.97}, "r²SCAN": {"lowest_site": {"film's_bonds_changed": "none", "neighbours_Å": "Si 2.11, O 2.19, Si 2.23, Si 2.24, O 2.38", "cell's_moment_μB": 2.0, "guest's_Hirshfeld_moment_μB": 1.97, "highest_filled_level": {"over_the_film's_valence_edge_eV": 1.76, "share_on_the_guest": 0.81}, "lowest_empty_level": {"over_the_film's_valence_edge_eV": 4.04, "share_on_the_guest": 0.78}, "film's_strain_energy_eV": 1.98, "atoms_within_3.6_Å_of_the_guest_xyz": "Si -0.56 -0.36 -2.00; O 0.24 1.45 1.63; Si -1.90 -1.16 0.21; Si 1.28 1.26 -1.34; O 2.18 0.95 0.07; Si 1.90 1.52 1.58; O -1.45 -2.36 1.21; Si -0.91 2.64 1.70; O -1.72 0.56 -2.72; O -3.13 -0.44 1.04; O 1.02 2.87 -1.36; O -2.67 -1.91 -1.03; O -0.18 -1.47 -3.14; O 2.22 0.97 -2.62; O -2.34 1.95 1.87; O -0.92 3.45 0.32"}, "highest_top": {"distance_from_the_lowest_site_Å": 4.5, "film's_bonds_changed_since_then": "none", "neighbours_Å": "O 2.17, O 2.28, O 2.36, Si 2.51, O 2.52, Si 2.95", "cell's_moment_μB": 2.0, "guest's_Hirshfeld_moment_μB": 2.61, "highest_filled_level": {"over_the_film's_valence_edge_eV": 3.22, "share_on_the_guest": 0.77}, "lowest_empty_level": {"over_the_film's_valence_edge_eV": 4.14, "share_on_the_guest": 0.3}, "film's_strain_energy_eV": 1.24, "atoms_within_3.6_Å_of_the_guest_xyz": "O -1.45 -1.16 1.13; O 0.57 -0.98 -1.98; O 1.89 -1.38 0.32; Si 2.21 0.04 1.20; O -1.40 2.04 -0.47; Si 1.71 -1.89 -1.20; O -0.64 0.76 2.75; Si 0.84 1.48 2.41; Si -1.13 -0.78 2.72; O -2.41 -1.53 -1.23; O 0.54 2.75 1.43; Si -0.40 3.21 0.20; Si -2.66 -1.90 0.32; Si -0.13 -0.66 -3.43; O -1.58 -0.02 -3.13; O 3.39 0.83 0.33"}, "hops": [{"top_eV": 1.16, "neighbours_at_the_top_Å": "O 2.18, O 2.22, Si 2.27, Si 2.58", "next_site_eV": 0.61, "neighbours_there_Å": "O 2.01, O 2.12", "guest_moves_Å": 2.9, "film's_largest_move_Å": 0.9, "lesser_sites_passed": 1}, {"top_eV": 1.49, "neighbours_at_the_top_Å": "O 2.08, O 2.13, Si 2.94", "next_site_eV": 1.29, "neighbours_there_Å": "O 1.95, O 2.19, O 2.53, O 2.56, Si 2.97", "guest_moves_Å": 3.0, "film's_largest_move_Å": 0.5, "lesser_sites_passed": 3}, {"top_eV": 1.69, "neighbours_at_the_top_Å": "O 2.17, O 2.28, O 2.36, Si 2.51, O 2.52, Si 2.95", "next_site_eV": 0.31, "neighbours_there_Å": "O 2.08, Si 2.16, O 2.19, O 2.19, Si 2.20", "guest_moves_Å": 3.4, "film's_largest_move_Å": 1.2, "lesser_sites_passed": 1}, {"top_eV": 1.67, "neighbours_at_the_top_Å": "O 2.16, O 2.19, Si 2.43, Si 2.52", "next_site_eV": 1.27, "neighbours_there_Å": "O 1.87, O 1.91, Si 2.22, O 2.35", "guest_moves_Å": 4.1, "film's_largest_move_Å": 1.1, "lesser_sites_passed": 2}], "film's_bonds_changed_at_the_end": "none", "lasting_change_in_the_film_eV": 0.0}}}, "doubts": ["Some of these results are doubtful; see the notes after them."], "notes_on_the_results": {"doubts": ["At the highest top in cell 1, the state in r²SCAN, r²SCAN+rVV10, PBEsol, HSE06 and DD-PBE0 has a moment of about 2 μB, but the structure was found with 4.", "At the highest top in cell 2, the state in HSE06 and DD-PBE0 has a moment of about 4 μB, but the structure was found with 2.", "At the highest top in cell 2, the program questions the state or energy in HSE06 and DD-PBE0 (changed_orbitals)."]}, "run_times": ["further relaxations at one charge, in r²SCAN at the searches' cutoff, in our DFT code, 2 runs (111 atoms): 236 to 295 s each on one H100.", "a stretch of the search for hops, in r²SCAN at the searches' cutoff, in our DFT code, 2 runs (111 atoms): 2,259 to 2,669 s each on one H100.", "single points in r²SCAN, with the search for lower states, in our DFT code, 5 runs (110 to 111 atoms): 173 to 1,111 s each on 8 vCPUs (AMD EPYC 9755).", "single points in r²SCAN, then r²SCAN+rVV10, then PBEsol, with the search for lower states, in our DFT code, 5 runs (111 atoms): 228 to 562 s each on 8 vCPUs (AMD EPYC 9755).", "single points in HSE06, then DD-PBE0, with the search for lower states, in our DFT code, 5 runs (111 atoms): 41 to 68 s each on one H100.", "relaxations of the film with the guest taken out, in r²SCAN at the searches' cutoff, in our DFT code, 2 runs (110 atoms): 165 to 256 s each on 4 vCPUs (AMD EPYC 9755).", "bands that could complete a lower chain, in r²SCAN at the searches' cutoff, in our DFT code (111 atoms): 231 s on one H100."]}